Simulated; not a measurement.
{"molecule": "TMCTS", "what": "How 2,4,6,8-tetramethylcyclotetrasiloxane ionises, takes up an electron and breaks into ions, in the gas", "formula": "C4H16O4Si4", "smiles": "C[SiH]1O[SiH](C)O[SiH](C)O[SiH](C)O1", "about": "Each species is calculated as one molecule in vacuum, in its lowest form found. Molecules are chosen to fill series, and some have never been made.", "series": ["The ions of siloxanes, in the gas", "Ions by the loss of H from siloxanes, in the gas", "Ions by the loss of CH3 from siloxanes, in the gas"], "method": {"program": "PySCF 2.15.1, with density fitting. Our own code converges most of its orbitals, by direct minimisation, moves the atoms, and does some of its sums in a faster order.", "structures": "Relaxed in ωB97X-D3(BJ) and def2-TZVP (def2-SVP on C and H past 12 atoms), with core potentials beyond Kr, and with diffuse s and p functions for an anion. Differences of its forces gave the harmonic vibrations. Hirshfeld's charges and spins rest on spherical, spin-restricted Hartree–Fock atoms in their ground configurations, with fractional fillings.", "search": "A neutral's shapes, conformers and spins were searched with the learned potential OrbMol-v2, and then with DFT. Each ion was relaxed in its likely spins, first in def2-SVP, from the neutral's structure, from forms that the potential proposed and, with up to 8 atoms, from stretched and bent ones. It's the lowest form that any start reached, even if its bonds changed. Other isomers weren't searched for, and may lie lower.", "energies": "Differences of single points on those structures, with all electrons and scalar relativity (X2C), in x2c-TZVPPall with diffuse s, p and d functions (on H, x2c-TZVPall with a diffuse s). Each electronic state is the lowest found in ωB97X-D3(BJ), and the other methods start from it. Open shells are unrestricted, and so is a singlet where that was found to lower it. The main method is ωB97M-V, whose VV10 term is added after convergence, and B2GP-PLYP is a double hybrid. Each species has the spin that is lowest in ωB97M-V, unless all three other functionals put another lower. PBE0, and r²SCAN more so, tend to spread a hole or an extra electron too widely, which makes such ions too stable. An anion counts only if it holds its electron, in ωB97M-V and at its own structure, since the energy of one that doesn't depends on the basis.", "shared_terms": "Every method's value includes the same spin–orbit shift, from two-component X2C with Boettger's screening, in a split-valence basis, with 30% exact and 70% non-collinear Slater exchange, whose spin part is scaled where a transition metal's spin would otherwise change. In tests that scaling itself lowered a state by up to 0.14 eV (2% of an ionisation energy), and which states had it isn't recorded. The shift can also miss much of a degenerate level's lowering, which matters most in small radicals of heavy metals. Adiabatic values and thresholds are for 0 K, with the same unscaled zero-point energies. Vertical ones have none. An affinity is positive where the anion lies below the neutral.", "neutrals_whose_search_was_refined_in_PBE0-D3(BJ)_in_dft": ["CH3"]}, "checks_against_measurements": ["On 58 measured vertical ionisation energies of main-group molecules (all closed-shell, and mostly halides, hydrides and organics), ωB97M-V is off by a mean of 0.14 eV (1.3%), which passes the limit of 3% that was set beforehand, as do its trends. Its mean signed error is -0.7%, and its largest is 0.64 eV. Its differences between related molecules are 8% off, and 123 of the 123 that are clearly not zero have the right sign. The other methods' mean errors are PBE0-D3(BJ) 2.6% on 58, r²SCAN-D4 3.9% on 58, B2GP-PLYP-D3(BJ) 1.5% on 58, CCSD(T) 0.8% on 57.", "On 34 measured adiabatic ionisation energies of main-group molecules (mostly small hydrides, halides and alkyls, and none of Ga, In, Sn or Zn), ωB97M-V is off by a mean of 0.16 eV (1.6%), which passes the limit of 3% that was set beforehand, as do its trends. Its mean signed error is -1.5%, and its largest is 0.49 eV. Its differences between related molecules are 6% off, and 62 of the 63 that are clearly not zero have the right sign. The other methods' mean errors are PBE0-D3(BJ) 2.0% on 52, r²SCAN-D4 2.6% on 52, B2GP-PLYP-D3(BJ) 1.4% on 52, CCSD(T) 0.7% on 52. Cases that ωB97M-V was probably fitted to don't count for it.", "On 16 measured thresholds of dissociative ionisation (of halomethanes, three hydrides and three carbonyls), ωB97M-V is off by a mean of 0.25 eV (2.1%), which passes the limit of 3% that was set beforehand, as do its trends. It had no case like this one, so this counts as unchecked.", "Vertical affinities and the other thresholds have no check of their own."], "check_of_the_search": "120 of these molecules, of up to 25 atoms, were drawn at random and calculated again from other starts, with twice the search. Of 63 main-group ones, 59 kept their ionisation energies and adiabatic affinity within 0.05 eV (about 0.5% of an ionisation energy), and in 1 a value changed by over 0.2 eV or only one search found the ion. Of 57 with a transition metal, 54 kept their ionisation energies and adiabatic affinity within 0.05 eV (about 0.5% of an ionisation energy), and in none a value changed by over 0.2 eV or only one search found the ion.", "check_in_a_second_code": "Psi4 1.11 repeated ωB97M-V's single points for 56 small molecules drawn at random, from its own first guess and with no search for the electronic state. Of 99 adiabatic ionisation energies and affinities, 88 agree within 0.02 eV (about 0.2% of an ionisation energy, or 1% of an affinity), and 9 differ by over 0.1 eV. In 8 of those Psi4's total energies are the higher, as they would be if it stopped in a higher state. The median difference is 0.3 meV. ", "ionisation": {"vertical_ionisation_energy": {"eV": {"ωB97M-V": 10.29, "PBE0-D3(BJ)": 9.56, "r²SCAN-D4": 9.1, "B2GP-PLYP-D3(BJ)": 10.25}, "agreement": "They agree on its sign, and span 1.19 eV (12% of ωB97M-V's).", "of_which_eV": {"spin–orbit": 0.0}}, "adiabatic_ionisation_energy": {"eV": {"ωB97M-V": 9.38, "PBE0-D3(BJ)": 9.2, "r²SCAN-D4": 9.08, "B2GP-PLYP-D3(BJ)": 9.33}, "agreement": "They agree on its sign, and span 0.30 eV (3% of ωB97M-V's).", "of_which_eV": {"zero-point": -0.08, "spin–orbit": 0.0}}, "the_ion's_relaxation_from_the_neutral's_structure_in_ωB97M-V_eV": -0.84, "the_orbital_that_is_emptied_in_ωB97M-V": {"percent_on": {"O 2p": 34, "C 2p": 29, "H 1s": 25, "Si 3p": 6}, "rms_radius_Å": 2.7, "without_that_electron_it_is_a": "doublet"}}, "attachment": {"notes": ["At the neutral's structure, TMCTS⁻ isn't bound in these calculations, so no vertical affinity is given.", "No form of TMCTS⁻ was found that holds its electron and lies less than 1 eV above TMCTS, in ωB97X-D3(BJ) and without zero-point energy."]}, "breaking": {"a_threshold_is": "The least energy that an electron has to bring, for two parts at rest in their lowest forms. An ion can appear later than that, since no barrier or rate of breaking is calculated, and attachment happens only at the molecule's resonances, which aren't calculated either. A negative threshold means that the step gives out energy. To break a bond into neutrals or an ion pair, an electron usually has to excite the molecule first, which can take several eV more than the energy given. Only the breaks that are listed were calculated, and another, such as one within a ligand or the loss of H2 or HX, may need less.", "breaks": [{"parts": [{"species": "C4H15O4Si4 (SMILES C[Si]1O[SiH](C)O[SiH](C)O[SiH](C)O1)", "spins": {"C4H15O4Si4 (SMILES C[Si]1O[SiH](C)O[SiH](C)O[SiH](C)O1)": "doublet", "C4H15O4Si4⁺ (from the SMILES C[Si]1O[SiH](C)O[SiH](C)O[SiH](C)O1)": "singlet", "C4H15O4Si4⁻ (from the SMILES C[Si]1O[SiH](C)O[SiH](C)O[SiH](C)O1)": "singlet"}, "in_ωB97M-V_eV": {"adiabatic ionisation energy": 5.63, "adiabatic electron affinity": 1.63}}, {"species": "H", "name": "hydrogen atom", "spins": {"H": "doublet", "H⁺": "singlet", "H⁻": "singlet"}, "in_ωB97M-V_eV": {"adiabatic ionisation energy": 13.45, "adiabatic electron affinity": 0.76}}], "thresholds": [{"bond dissociation energy at 0 K": "TMCTS → C4H15O4Si4 (SMILES C[Si]1O[SiH](C)O[SiH](C)O[SiH](C)O1) + H", "eV": {"ωB97M-V": 4.09, "PBE0-D3(BJ)": 3.84, "r²SCAN-D4": 3.83, "B2GP-PLYP-D3(BJ)": 3.96}, "agreement": "They agree on its sign, and span 0.26 eV (6% of ωB97M-V's).", "of_which_eV": {"zero-point": -0.26, "spin–orbit": 0.0}}, {"dissociative ionisation": "e⁻ + TMCTS → C4H15O4Si4⁺ (from the SMILES C[Si]1O[SiH](C)O[SiH](C)O[SiH](C)O1) + H + 2 e⁻", "eV": {"ωB97M-V": 9.73, "PBE0-D3(BJ)": 9.65, "r²SCAN-D4": 9.72, "B2GP-PLYP-D3(BJ)": 9.67}, "agreement": "They agree on its sign, and span 0.08 eV (1% of ωB97M-V's).", "of_which_eV": {"zero-point": -0.23, "spin–orbit": 0.0}, "dissociation_energy_of_TMCTS⁺_into_these_in_ωB97M-V_eV": 0.35}, {"dissociative ionisation": "e⁻ + TMCTS → C4H15O4Si4 (SMILES C[Si]1O[SiH](C)O[SiH](C)O[SiH](C)O1) + H⁺ + 2 e⁻", "eV": {"ωB97M-V": 17.55, "PBE0-D3(BJ)": 17.47, "r²SCAN-D4": 17.44, "B2GP-PLYP-D3(BJ)": 17.54}, "agreement": "They agree on its sign, and span 0.11 eV (1% of ωB97M-V's).", "of_which_eV": {"zero-point": -0.26, "spin–orbit": 0.0}, "dissociation_energy_of_TMCTS⁺_into_these_in_ωB97M-V_eV": 8.17}, {"dissociative attachment": "e⁻ + TMCTS → C4H15O4Si4⁻ (from the SMILES C[Si]1O[SiH](C)O[SiH](C)O[SiH](C)O1) + H", "eV": {"ωB97M-V": 2.46, "PBE0-D3(BJ)": 2.47, "r²SCAN-D4": 2.52, "B2GP-PLYP-D3(BJ)": 2.55}, "agreement": "They agree on its sign, and span 0.09 eV (4% of ωB97M-V's).", "of_which_eV": {"zero-point": -0.31, "spin–orbit": 0.0}}, {"dissociative attachment": "e⁻ + TMCTS → C4H15O4Si4 (SMILES C[Si]1O[SiH](C)O[SiH](C)O[SiH](C)O1) + H⁻", "eV": {"ωB97M-V": 3.33, "PBE0-D3(BJ)": 3.25, "r²SCAN-D4": 3.15, "B2GP-PLYP-D3(BJ)": 3.45}, "agreement": "They agree on its sign, and span 0.30 eV (9% of ωB97M-V's).", "of_which_eV": {"zero-point": -0.26, "spin–orbit": 0.0}}, {"ion pair": "e⁻ + TMCTS → C4H15O4Si4⁺ (from the SMILES C[Si]1O[SiH](C)O[SiH](C)O[SiH](C)O1) + H⁻ + e⁻", "eV": {"ωB97M-V": 8.96, "PBE0-D3(BJ)": 9.07, "r²SCAN-D4": 9.04, "B2GP-PLYP-D3(BJ)": 9.17}, "agreement": "They agree on its sign, and span 0.21 eV (2% of ωB97M-V's).", "of_which_eV": {"zero-point": -0.23, "spin–orbit": 0.0}}]}, {"parts": [{"species": "C3H13O4Si4 (SMILES C[SiH]1O[SiH]O[SiH](C)O[SiH](C)O1)", "spins": {"C3H13O4Si4 (SMILES C[SiH]1O[SiH]O[SiH](C)O[SiH](C)O1)": "doublet", "C3H13O4Si4⁺ (from the SMILES C[SiH]1O[SiH]O[SiH](C)O[SiH](C)O1)": "singlet", "C3H13O4Si4⁻ (from the SMILES C[SiH]1O[SiH]O[SiH](C)O[SiH](C)O1)": "singlet"}, "in_ωB97M-V_eV": {"adiabatic ionisation energy, to C3H13O4Si4⁺ (from the SMILES C[SiH]1O[SiH]O[SiH](C)O[SiH](C)O1) (rearranged)": 5.4, "adiabatic electron affinity": 1.71}, "notes": ["C3H13O4Si4⁺ (from the SMILES C[SiH]1O[SiH]O[SiH](C)O[SiH](C)O1) has 1 new Si–Si contact at a bonding distance (2.49 Å) and 1 new Si–O contact at a bonding distance (1.78 Å).", "In the search's def2-SVP, the lowest form with the neutral's bonds is a singlet 0.7 eV higher, which may not be a minimum."]}, {"species": "CH3", "name": "methyl radical", "spins": {"CH3": "doublet", "CH3⁺": "singlet", "CH3⁻": "singlet"}, "in_ωB97M-V_eV": {"adiabatic ionisation energy": 9.74, "adiabatic electron affinity": 0.05}}], "thresholds": [{"bond dissociation energy at 0 K": "TMCTS → C3H13O4Si4 (SMILES C[SiH]1O[SiH]O[SiH](C)O[SiH](C)O1) + CH3", "eV": {"ωB97M-V": 4.14, "PBE0-D3(BJ)": 3.91, "r²SCAN-D4": 3.74, "B2GP-PLYP-D3(BJ)": 3.96}, "agreement": "They agree on its sign, and span 0.40 eV (10% of ωB97M-V's).", "of_which_eV": {"zero-point": -0.23, "spin–orbit": 0.0}}, {"dissociative ionisation": "e⁻ + TMCTS → C3H13O4Si4⁺ (from the SMILES C[SiH]1O[SiH]O[SiH](C)O[SiH](C)O1) (rearranged) + CH3 + 2 e⁻", "eV": {"ωB97M-V": 9.53, "PBE0-D3(BJ)": 9.47, "r²SCAN-D4": 9.42, "B2GP-PLYP-D3(BJ)": 9.49}, "agreement": "They agree on its sign, and span 0.11 eV (1% of ωB97M-V's).", "of_which_eV": {"zero-point": -0.17, "spin–orbit": 0.0}, "dissociation_energy_of_TMCTS⁺_into_these_in_ωB97M-V_eV": 0.16}, {"dissociative ionisation": "e⁻ + TMCTS → C3H13O4Si4 (SMILES C[SiH]1O[SiH]O[SiH](C)O[SiH](C)O1) + CH3⁺ + 2 e⁻", "eV": {"ωB97M-V": 13.87, "PBE0-D3(BJ)": 13.9, "r²SCAN-D4": 13.89, "B2GP-PLYP-D3(BJ)": 13.74}, "agreement": "They agree on its sign, and span 0.16 eV (1% of ωB97M-V's).", "of_which_eV": {"zero-point": -0.19, "spin–orbit": 0.0}, "dissociation_energy_of_TMCTS⁺_into_these_in_ωB97M-V_eV": 4.5}, {"dissociative attachment": "e⁻ + TMCTS → C3H13O4Si4⁻ (from the SMILES C[SiH]1O[SiH]O[SiH](C)O[SiH](C)O1) + CH3", "eV": {"ωB97M-V": 2.42, "PBE0-D3(BJ)": 2.44, "r²SCAN-D4": 2.32, "B2GP-PLYP-D3(BJ)": 2.49}, "agreement": "They agree on its sign, and span 0.17 eV (7% of ωB97M-V's).", "of_which_eV": {"zero-point": -0.28, "spin–orbit": 0.0}}, {"dissociative attachment": "e⁻ + TMCTS → C3H13O4Si4 (SMILES C[SiH]1O[SiH]O[SiH](C)O[SiH](C)O1) + CH3⁻", "eV": {"ωB97M-V": 4.08, "PBE0-D3(BJ)": 3.98, "r²SCAN-D4": 3.87, "B2GP-PLYP-D3(BJ)": 4.01}, "agreement": "They agree on its sign, and span 0.21 eV (5% of ωB97M-V's).", "of_which_eV": {"zero-point": -0.26, "spin–orbit": 0.0}}, {"ion pair": "e⁻ + TMCTS → C3H13O4Si4⁺ (from the SMILES C[SiH]1O[SiH]O[SiH](C)O[SiH](C)O1) (rearranged) + CH3⁻ + e⁻", "eV": {"ωB97M-V": 9.48, "PBE0-D3(BJ)": 9.55, "r²SCAN-D4": 9.55, "B2GP-PLYP-D3(BJ)": 9.54}, "agreement": "They agree on its sign, and span 0.07 eV (1% of ωB97M-V's).", "of_which_eV": {"zero-point": -0.2, "spin–orbit": 0.0}}]}], "notes": ["In ωB97M-V the lowest dissociative ionisation here is e⁻ + TMCTS → C3H13O4Si4⁺ (from the SMILES C[SiH]1O[SiH]O[SiH](C)O[SiH](C)O1) (rearranged) + CH3 + 2 e⁻, at 9.53 eV. It's the lowest in the other methods too.", "Of the thresholds given, the lowest whose ion keeps its own bonds is e⁻ + TMCTS → C4H15O4Si4⁺ (from the SMILES C[Si]1O[SiH](C)O[SiH](C)O[SiH](C)O1) + H + 2 e⁻, at 9.73 eV.", "In ωB97M-V the lowest dissociative attachment here is e⁻ + TMCTS → C3H13O4Si4⁻ (from the SMILES C[SiH]1O[SiH]O[SiH](C)O[SiH](C)O1) + CH3, at 2.42 eV. It's the lowest in the other methods too."]}, "structures": [{"species": "TMCTS", "spin": "singlet", "starts_relaxed": {"by the learned potential": 16, "by DFT": 3}, "in_ωB97X-D3(BJ)": {"parts": [{"part": "CH3", "count": 1, "distances_Å": {"C–H": [1.101, 1.101, 1.102]}, "Hirshfeld_charge_e": -0.06}, {"part": "SiH", "count": 1, "distances_Å": {"C–Si": 1.85, "Si–H": 1.484}, "Hirshfeld_charge_e": 0.41}, {"part": "O", "count": 4, "distances_Å": {"Si–O": [1.636, 1.638]}, "Hirshfeld_charge_e": -0.35}, {"part": "SiH", "count": 3, "distances_Å": {"Si–H": 1.487}, "Hirshfeld_charge_e": 0.41}, {"part": "CH3", "count": 3, "distances_Å": {"Si–C": 1.848, "C–H": [1.101, 1.101, 1.101]}, "Hirshfeld_charge_e": -0.06}], "zero_point_energy_eV": 5.629, "atoms_Å": "C 0.000 0.000 0.000; Si 1.746 0.548 0.275; O 2.744 -0.498 -0.491; Si 4.341 -0.744 -0.764; C 4.550 -2.304 -1.732; O 4.957 0.505 -1.622; Si 5.194 2.118 -1.453; C 5.522 2.525 0.328; O 3.870 2.926 -1.981; Si 2.256 2.774 -1.761; C 1.479 4.451 -1.779; O 1.974 2.062 -0.310; H -0.707 0.684 0.495; H -0.228 -0.015 -1.078; H -0.161 -1.013 0.400; H 2.103 0.595 1.714; H 5.032 -0.798 0.551; H 4.140 -3.164 -1.180; H 4.022 -2.227 -2.696; H 5.615 -2.496 -1.935; H 6.320 2.501 -2.334; H 5.694 3.605 0.453; H 4.662 2.245 0.957; H 6.410 1.988 0.697; H 1.711 1.896 -2.828; H 0.387 4.378 -1.657; H 1.878 5.067 -0.958; H 1.688 4.966 -2.730"}}, {"species": "TMCTS⁺", "spin": "doublet", "⟨S²⟩_in_ωB97M-V": 0.75, "starts_relaxed": {"by the learned potential": 34, "by DFT": 3}, "in_ωB97X-D3(BJ)": {"parts": [{"part": "CH3", "count": 1, "distances_Å": {"C–H": [1.101, 1.101, 1.102]}, "Hirshfeld_charge_e": -0.01, "Hirshfeld_spin": 0.0}, {"part": "SiH", "count": 1, "distances_Å": {"C–Si": 1.838, "Si–H": 1.48}, "Hirshfeld_charge_e": 0.44, "Hirshfeld_spin": 0.0}, {"part": "O", "count": 2, "distances_Å": {"Si–O": [1.623, 1.649]}, "Hirshfeld_charge_e": -0.34, "Hirshfeld_spin": 0.0}, {"part": "SiH", "count": 2, "distances_Å": {"Si–H": 1.479}, "Hirshfeld_charge_e": 0.47, "Hirshfeld_spin": 0.01}, {"part": "CH3", "count": 2, "distances_Å": {"Si–C": 1.833, "C–H": [1.101, 1.101, 1.101]}, "Hirshfeld_charge_e": 0.0, "Hirshfeld_spin": 0.0}, {"part": "O", "count": 2, "distances_Å": {"Si–O": [1.572, 1.698]}, "Hirshfeld_charge_e": -0.31, "Hirshfeld_spin": 0.07}, {"part": "SiH", "count": 1, "distances_Å": {"Si–H": 1.47}, "Hirshfeld_charge_e": 0.64, "Hirshfeld_spin": 0.21}, {"part": "CH3", "count": 1, "distances_Å": {"Si–C": 2.17, "C–H": [1.097, 1.097, 1.099]}, "Hirshfeld_charge_e": 0.32, "Hirshfeld_spin": 0.65}], "zero_point_energy_eV": 5.554, "atoms_Å": "C 0.000 0.000 0.000; Si 1.754 0.449 0.316; O 2.749 -0.577 -0.506; Si 4.325 -0.956 -0.568; C 4.651 -2.379 -1.677; O 5.123 0.396 -1.216; Si 5.145 1.922 -1.594; C 5.458 2.822 0.355; O 3.846 2.679 -2.075; Si 2.187 2.662 -1.717; C 1.599 4.399 -1.711; O 2.102 1.972 -0.241; H -0.680 0.701 0.509; H -0.223 0.018 -1.079; H -0.212 -1.014 0.374; H 2.149 0.450 1.742; H 4.885 -1.066 0.796; H 4.168 -3.283 -1.275; H 4.248 -2.194 -2.684; H 5.731 -2.576 -1.759; H 6.398 2.397 -2.198; H 5.611 3.870 0.069; H 4.474 2.550 0.763; H 6.333 2.257 0.697; H 1.574 1.793 -2.742; H 0.519 4.431 -1.499; H 2.115 4.993 -0.941; H 1.769 4.871 -2.691"}}], "run_times": ["search over shapes, conformers and spins, with the learned potential OrbMol-v2, 3 runs (24 to 28 atoms): 52 to 74 s each on 4 vCPUs (AMD EPYC).", "ωB97X-D3(BJ) relaxations of a neutral species, with its vibrations, and its single points in four functionals and with spin–orbit coupling, and its ions at that structure, its Hartree–Fock orbitals and its dipole in small fields, in PySCF, 3 runs (24 to 28 atoms): 2,249 to 4,013 s each on 16 vCPUs (AMD EPYC).", "search over the ions' shapes, conformers and spins, with the learned potential OrbMol-v2, 4 runs (4 to 28 atoms): 24 to 237 s each on 4 vCPUs (AMD EPYC).", "ωB97X-D3(BJ) relaxations of a cation, with its vibrations, and its single points in four functionals and with spin–orbit coupling, in PySCF, 3 runs (24 to 28 atoms): 1,575 to 4,204 s each on 16 vCPUs (AMD EPYC).", "ωB97X-D3(BJ) relaxations of an anion, in PySCF (28 atoms): 3,610 s on 16 vCPUs (AMD EPYC).", "ωB97X-D3(BJ) relaxations of an anion, with its vibrations, and its single points in four functionals and with spin–orbit coupling, in PySCF, 2 runs (24 to 27 atoms): 1,572 to 2,516 s each on 16 vCPUs (AMD EPYC, Intel Xeon).", "ωB97X-D3(BJ) relaxations of a neutral species, with its vibrations, and its single points in four functionals and with spin–orbit coupling, and its ions at that structure, its Hartree–Fock orbitals and its dipole in small fields, in PySCF, 2 runs (1 to 4 atoms): 6 to 35 s each on 4 vCPUs (AMD EPYC).", "ωB97X-D3(BJ) relaxations of a cation, with its vibrations, and its single points in four functionals and with spin–orbit coupling, in PySCF, 2 runs (1 to 4 atoms): 4 to 17 s each on 4 vCPUs (AMD EPYC).", "ωB97X-D3(BJ) relaxations of an anion, with its vibrations, and its single points in four functionals and with spin–orbit coupling, in PySCF, 2 runs (1 to 4 atoms): 4 to 29 s each on 4 vCPUs (AMD EPYC)."]}